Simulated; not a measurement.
{"formula": "C3H16F7N", "space_group": "P6_3", "property": "refractive index and optical absorption", "method": {"name": "r²SCAN+rVV10 by independent particles, moved to HSE06's gap, without excitons, local fields, phonons or spin–orbit coupling", "program": "dft", "known_error": "In our tests on three crystals of molecules or rare-gas atoms the refractive index was 6 to 9% too high, partly because their relaxed cells are denser than the measured ones."}, "notes": ["The onsets rest on HSE06's gap, which is too narrow in such crystals, and leave out excitons, which lower a real edge and so take back much of that error, or reverse it. In our two tests, that gap lay 0.3 and 0.4 eV above the measured edge of absorption.", "The remaining notes are on the crystal's structure and ground state.", "In a crystal of molecules, the gap in r²SCAN+rVV10 was typically 35 to 45% narrower than by G₀W₀ in our tests."], "caution": "The crystal's structure or ground state is in some doubt; see the notes after the results.", "structure": {"cell": {"a": 9.689, "c": 5.627}, "sites": [["C", "6c", 0.1717, 0.5432, 0], ["H", "2b", "1/3", "2/3", 0.7379], ["H", "6c", 0.0101, 0.1378, 0.4197], ["H", "6c", 0.0853, 0.5696, 0.9214], ["H", "6c", 0.1508, 0.4272, 0.9426], ["H", "6c", 0.1684, 0.5486, 0.1927], ["H", "6c", 0.1903, 0.815, 0.5045], ["N", "2b", "1/3", "2/3", 0.92], ["F", "2a", 0, 0, 0.3419], ["F", "6c", 0.0164, 0.2386, 0.476], ["F", "6c", 0.1753, 0.7102, 0.5251]], "relaxed_in": "r²SCAN+rVV10", "starting_structure": "a calculated one from the Materials Project"}, "values": {"refractive_index_at_long_wavelengths": 1.38, "electronic_permittivity": 1.91, "refractive_index_at_589_nm": 1.39, "refractive_index_at_589_nm_by_polarisation": {"across c": 1.4, "along c": 1.36}, "birefringence_at_long_wavelengths": 0.036, "birefringence_at_589_nm": 0.036, "abbe_number": 100, "onset_of_direct_absorption_at_1_per_μm_eV": 9.72, "onset_above_band_gap_eV": 0.25, "onset_of_direct_absorption_at_10_per_μm_eV": 10.56, "direct_absorption_at_589_nm_per_μm": 0, "efficiency_of_an_ideal_solar_cell_0.5_μm_thick_by_direct_absorption_percent": 0.0}, "ground_state": {"method": "r²SCAN+rVV10", "program": "dft", "energy_above_hull_meV_per_atom": 53, "magnetic_order": "none"}, "notes_on_the_results": {"notes": ["Every transition is moved up by 1.33 eV, which makes the least direct gap 9.47 eV, as in HSE06. That is also its band gap.", "The transition across r²SCAN+rVV10's least direct gap, at Γ, is weak: its Kane energy 2|p|²/m is 0.47 eV, as a mean over polarisations (0.00 across c and 1.4 along c). The first transition at that point whose mean Kane energy is 1 eV or more lies 0.28 eV higher.", "Some polarisation reaches 1 per μm at 9.50 eV, and at 9.75 eV all of them do, a spread of 0.25 eV. By axis, it is first reached at 9.75 eV across c and 9.50 eV along c.", "The remaining notes are on the crystal's structure and ground state.", "The crystal's relaxation moved far from the starting structure."]}, "run_times": {"this_property": ["HSE06 single point with band energies (54 atoms, 16 k-points, bands at 3 k-points): 36 s on 16 vCPUs (AMD EPYC).", "r²SCAN+rVV10 single point with independent-particle optics (54 atoms, 45 k-points, 222 bands, k·p interpolation between the k-points): 31 s on 16 vCPUs (AMD EPYC).", "r²SCAN+rVV10 single point with independent-particle optics (54 atoms, 45 k-points, 1 k-point for the optics, 100 empty bands): 21 s on 16 vCPUs (AMD EPYC).", "Together these used 23 vCPU-minutes."]}}